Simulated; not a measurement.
{"formula": "NbSbO4", "space_group": "Pna2_1", "property": "point defect", "of": {"defect": "F on O's site", "site": ["O", "4a", 0.0768, 0.7025, 0.4361]}, "method": {"name": "HSE06 supercell at one k-point, with the atoms held where r²SCAN left them after a search in PBEsol, and corrected for its size", "program": "VASP 6.6.1, with our DFT code for the band gap and the permittivities, and pydefect 0.10.1 for the correction"}, "notes": ["Only the nearest neighbours are listed, so longer bonds may be left out.", "In such a compound of Nb, HSE06's gap may be too wide as well as too narrow, and the levels' depths err with it.", "The remaining notes are on the crystal's structure and ground state.", "The gap in r²SCAN is typically 20 to 30% too narrow, by our tests."], "caution": "Some of these results are doubtful; see the notes after them.", "values": {"host_band_gap_eV": 3.73, "stable_charges": null, "transition_levels": [{"charges": "+1/0", "above_valence_band_eV": null, "below_conduction_band_eV": null}]}, "structure": {"cell": {"a": 5.567, "b": 4.93, "c": 11.915}, "sites": [["Nb", "4a", 0.1066, 0.014, 0], ["Sb", "4a", 0.0405, 0.4521, 0.253], ["O", "4a", 0.0768, 0.7025, 0.4361], ["O", "4a", 0.138, 0.2188, 0.5373], ["O", "4a", 0.1474, 0.8343, 0.8359], ["O", "4a", 0.1729, 0.1667, 0.1462]], "relaxed_in": "r²SCAN", "starting_structure": "a measured one from the Crystallography Open Database"}, "ground_state": {"method": "r²SCAN", "program": "our DFT code", "energy_above_hull_meV_per_atom": 0, "magnetic_order": "none"}, "notes_on_the_results": {"notes": ["Charges from +1 to −1 were calculated, in a supercell of 96 atoms whose images lie 11.1 Å apart. There, at one mean-value k-point, away from Γ, VASP relaxed twelve defect structures with PBEsol, and then, with r²SCAN, the best at each charge that the defect held. A relaxation stops, often at its first step in the second functional, once it is predicted to gain under 4 meV more in the first or 8 meV in the second, and that gain is counted. One that runs out of steps may have up to 50 meV left. The size correction (after Kumagai and Oba) uses a static permittivity of 28 to 127 by axis. Of three sites it is on the one that is lowest at a charge of +1, by 0.37 and 0.68 eV in PBEsol. Its other charges were started only there, and on another site its levels may differ. Of the four sites that O has, only three were calculated.", "VASP then ran HSE06 on four of the defect's structures and on the perfect cell, with the atoms held. Those are the states that were stable in r²SCAN or might become so, and the hybrid hasn't tested any other charge. The valence-band top is the perfect cell's highest level, moved by r²SCAN's step from its k-point to the true top, and the gap of 3.7 eV is HSE06's by our DFT code. These values leave out spin–orbit coupling, which narrows the ground state's gap by 0.02 eV.", "The study in r²SCAN has these doubts. An electron traps itself beside it by 0.42 eV, and in the perfect crystal by 0.38 eV, so the defect hardly binds it, and the energy and levels at a charge of 0 aren't counted. The hybrid ran only on its structures, so a level beside a charge of 0 isn't settled here either.", "A carrier is widely spread in the hybrid. In so small a cell its exchange with itself and the size correction then make its level too deep, so that isn't settled.", "A charge of −1 isn't counted, since its last carriers are probably the band's own, which only so small a cell holds near the defect.", "As the Fermi level rises through the gap, the defect's charge seems to go from +1 to 0, then −1. (+1/0) isn't settled, and came out 3.21 eV above the valence-band top and 0.52 eV below the conduction-band bottom. (0/−1) isn't settled, and came out 3.37 eV above the valence-band top and 0.36 eV below the conduction-band bottom.", "Counting from the valence-band top, the study from r²SCAN's energies, in the same gap, has (+1/0) at 3.31 eV. That study's energy at a charge of 0 isn't plain r²SCAN's, whose self-interaction tends to spread a carrier. The trapped electron's energy is taken from its orbital, as calculated in the same structure without that carrier. Not all of that study's levels are settled.", "At a charge of +1, it has 2 Nb at 2.13 to 2.23 Å, where O had 2 Nb at 1.89 to 2.13 Å. At a charge of 0, with one unpaired electron and 59% of the atoms' spin on one Nb, it has 2 Nb at 2.14 to 2.23 Å, where O had 2 Nb at 1.89 to 2.13 Å. At a charge of −1, it has 2 Nb at 2.15 to 2.20 Å, where O had 2 Nb at 1.89 to 2.13 Å.", "At a charge of −1 a carrier has a wide orbital, which in so small a cell gains up to 0.10 eV too much by exchange with itself, so it may be bound that much less. With self-interaction taken out, the study in r²SCAN traps an electron 0.42 eV from the conduction-band bottom, at a charge of 0. Methods can differ by half an eV or more on such a carrier, even on one structure.", "At a charge of −1 the extra electrons spread widely from each of the search's usual starting structures that settled in PBEsol, whose conduction band lies too low. So four distorted starting structures were relaxed again at a k-point where that band lies 0.08 eV higher. None gave a settled structure with those electrons localised in the gap. A DX centre isn't ruled out.", "These further numbers aren't settled. Another state at a charge of 0 isn't counted, since a carrier has a wide orbital, which in so small a cell gains too much by exchange with itself. If it is counted, then by HSE06's own states, at +1, 0 and −1, (+1/0) lies 0.60 eV below the conduction-band bottom, and (0/−1) lies 0.28 eV below the conduction-band bottom. The energy of so spread an electron depends on the cell. At its one k-point, the perfect crystal's lowest empty level lies 0.00 eV above the conduction-band bottom, and the electron gains up to 0.10 eV by exchange with itself.", "No starting structure put a second electron into the first one's distortion, so a state with two may lie lower than any here, which would deepen its level or add one."], "on_the_method": {"known_error": "Twenty donors' levels were 0.13 eV from measured ones on average, but the eight deeper than 0.1 eV were 0.3 off and the worst 1.2."}}, "run_times": {"this_property": ["Our DFT code, r²SCAN single point (24 atoms, 24 k-points): 15 s on 4 vCPUs (AMD EPYC).", "Our DFT code, HSE06 single point (24 atoms, 24 k-points): 84 s on 16 vCPUs (AMD EPYC).", "Our DFT code, HSE06 single point with band energies (24 atoms, 24 k-points, bands at 1 k-point): 95 s on 16 vCPUs (AMD EPYC).", "Our DFT code, r²SCAN single point with band energies (24 atoms, 64 k-points, bands at 4 k-points): 27 s on 4 vCPUs (AMD EPYC).", "Our DFT code, r²SCAN DFPT Γ-point phonons, permittivity and Born charges with their ground state (24 atoms, 24 k-points, further k-points of its own for the field's response): 3.2 min on 16 vCPUs (Intel Xeon).", "Our DFT code, r²SCAN DFPT Γ-point phonons with their ground state (24 atoms, 120 k-points): 7.3 min on 16 vCPUs (Intel Xeon).", "pydefect, finite-size charge corrections, 17 runs: 2 to 4 s each on 4 vCPUs (AMD EPYC), summing to 46 s.", "Its runs, timed or not, include those on the perfect crystal, and the semilocal search for the defect's structures."]}}